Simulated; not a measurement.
{"formula": "Hf3Ge2", "space_group": "P4/mbm", "property": "dilute substitutional solute", "of": {"solute": "S"}, "method": {"name": "r²SCAN supercell, relaxed in a fixed cell and corrected for its strain", "program": "dft", "known_error": "In pure non-magnetic metals, plain r²SCAN missed 22 measured heats of solution by 0.13 eV on average and up to 0.5, 32 changes of volume by 0.6 Å³ and up to 3.8, with transition metals' the worst, and 18 bindings with a vacancy by 0.07 eV and up to 0.2, and all three heats at saturation were 0.3 to 0.7 eV too high; no compound was checked."}, "notes": ["One atom of S took the place of one of Ge or Hf in a supercell of 60 atoms that repeats every 10.1 Å, and the atoms were relaxed in the fixed cell. Each of three unlike sites was calculated.", "An element's sites are numbered in the order in which the structure lists them.", "The values leave out spin–orbit coupling."], "structure": {"cell": {"a": 7.115, "c": 3.703}, "sites": [["Hf", "2a", 0, 0, 0], ["Hf", "4h", 0.1698, 0.6698, 0.5], ["Ge", "4g", 0.3692, 0.8692, 0]], "relaxed_in": "r²SCAN", "starting_structure": "a calculated one from the Materials Project"}, "values": {"replaces": "Ge", "heat_of_solution_from_its_element_eV": -1.97, "chemical_potential_of_the_replaced_atom_for_that_heat_from_its_element_eV": -1.13, "heat_of_solution_at_saturation_eV": 0.9, "change_of_volume_Å3_per_solute_atom": -4.3}, "ground_state": {"method": "r²SCAN", "program": "dft", "energy_above_hull_meV_per_atom": 0, "magnetic_order": "none"}, "notes_on_the_results": {"notes": ["Its heat of solution on Ge is −1.97 eV, counted from orthorhombic S₈ (space group Fddd), so dissolving it gives off heat. That is for the growth of the host that favours the solute most, with a chemical potential, counted from the element at 0 K, of −1.13 eV for Ge, in equilibrium with solid Hf₂Ge from the Materials Project. The heat would be −0.80 eV on Hf1 and 0.28 eV on Hf2, in the growth that favours each. So those differences needn't be site preferences. The S prefers the site of Ge to that of Hf1 by 1.38 eV where the host is grown poorest in Ge, and the site of Ge to that of Hf1 by 0.86 eV where it is poorest in Hf. At saturation the heat on Ge is 0.90 eV, with chemical potentials, counted from the elements at 0 K, of −2.87 eV for S and −1.13 eV for Ge, in equilibrium with solid HfS from the Materials Project and solid Hf₂Ge from the Materials Project. The higher the heat at saturation, the less dissolves.", "With the S on Ge, relaxing moves the nearest atoms: 1 Ge by 0.07 Å outwards; 8 Hf by 0.03 Å inwards on average. The S ends 0.14 Å off the site, and as nearest neighbours has 8 Hf at 2.63 to 2.86 Å and 1 Ge at 2.84 Å. By the cell's stress and the host's bulk modulus, each atom of S would shrink the crystal by 4.3 Å³, or 23% of a mean atom's volume. This state has no moments, and no run started with one on the solute.", "On Hf1 the S would change the volume by +2.7 Å³, ends 1.59 Å off the site, and has 5 Hf at 2.46 to 2.61 Å. On Hf2 it would change the volume by +10.0 Å³, ends 2.64 Å off the site, and has 4 Hf at 2.33 to 2.62 Å.", "No site between the atoms was calculated. Each cell was relaxed again after the S had been pushed 0.3 Å off its place, so that no symmetry could hold it. That lowered the cell's energy by 3.51 eV for the lone S on Hf1 and 2.17 eV for the lone S on Hf2, and the results above are for those forms. A lower form may still have been missed. Zero-point motion and the entropy of vibrations are left out."]}, "run_times": {"this_property": ["Choice of a supercell: 2 s on 16 vCPUs (AMD EPYC).", "r²SCAN single point, 3 runs (10 atoms, 768 k-points): 25 to 27 s each on 4 vCPUs (AMD EPYC), summing to 78 s.", "r²SCAN single point, 5 runs (60 atoms, 128 k-points): 2.6 to 8.6 min each on 16 vCPUs (AMD EPYC), summing to 31 min.", "r²SCAN relaxation in a fixed cell, 11 runs (60 atoms, 3×3×3 k-mesh): from 45 s (4 steps) to 17 min (18 steps) on 16 vCPUs, summing to 49 min.", "Together these used 21 vCPU-hours.", "Its runs, timed or not, include those on the perfect crystal, but not any shared ones behind its elements' energies and its competing phases."]}}